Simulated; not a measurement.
{"formula": "CdGeAs2", "space_group": "I-42d", "property": "vacancy", "of": {"defect": "Ge vacancy", "ends_as": "As on Ge's site beside a vacancy of As", "charge": 0}, "method": {"name": "r²SCAN+rVV10 supercell, relaxed in a fixed cell", "program": "dft", "known_error": "In 25 pure metals the vacancy's energy was 0.3 eV from the measured one on average and up to 1.1 eV off, and five vacancies other than O's in compounds with a gap were 0.2 to 1.1 eV too low; no alloy or metallic compound was checked, and of magnetic compounds only two oxides, whose O vacancies were 0.3 and 0.9 eV too high."}, "notes": ["It is in a supercell of 64 atoms that repeats every 11.9 Å.", "In the compound the chemical potential of Ge is at most its element's, and wherever it is lower, the vacancy costs less by as much.", "Only the neutral defect was calculated, though in a crystal with a gap a charged one may cost less."], "caution": "Some of these results are doubtful; see the notes after them.", "values": {"formation_energy_with_its_atom_put_in_its_element_eV": 1.76, "element_as": "Ge (space group Fd-3m)", "change_of_net_moment_muB": 0.0}, "structure": {"cell": {"a": 5.957, "c": 11.236}, "sites": [["Cd", "4a", 0, 0, 0], ["Ge", "4b", 0, 0, 0.5], ["As", "8d", 0.2784, 0.25, 0.125]], "relaxed_in": "r²SCAN+rVV10", "starting_structure": "a calculated one from the Materials Project"}, "ground_state": {"method": "r²SCAN+rVV10", "program": "dft", "energy_above_hull_meV_per_atom": 0, "magnetic_order": "none"}, "notes_on_the_results": {"notes": ["With no atom moved, it would take 3.83 eV in a run without spin, and perhaps far less with spin.", "Relaxing moves the nearest atoms: 4 As by between 2.22 Å inwards and 0.06 Å outwards. One As atom moves into the empty site and leaves its own, so the defect is an antisite beside a vacancy of As. The distances that shorten by 0.4 Å or more, to under 3.6 Å, are 3 As–As from 3.98 to 2.46 Å and 1 Cd–Ge from 4.09 to 3.01 Å.", "The crystal's gap in r²SCAN+rVV10 is 0.16 eV, and the vacancy leaves no level deep in it, and no free electrons or holes.", "A learned potential (PET-OMat) gave DFT its first guess. It also pushed the atoms around this vacancy to look for other minima, and the lowest that it reached in that way led DFT to the form that counts. Such a search can miss a still lower one. Four further starting structures for DFT had a new bond or two between the vacancy's anions. Those gave no clearly lower form. Also relaxed: the same site from its first guess, 1.06 eV higher (its largest move is As's 0.69 Å and its shortest new contact is As–As at 2.61 Å).", "The remaining notes are on the crystal's structure and ground state.", "In r²SCAN+rVV10, a gap as narrow as this crystal's is often half the real one, or less."]}, "run_times": {"this_property": ["The learned potential PET-OMat, relaxations of a supercell with a vacancy (63 atoms, 1 defect position): 51 s on 16 vCPUs (AMD EPYC).", "r²SCAN+rVV10 relaxation in a fixed cell, 8 runs (9 k-points): from 65 s (63 atoms, 7 steps) to 3.6 min (63 atoms, 12 steps) on 16 vCPUs (AMD EPYC), summing to 18 min.", "r²SCAN+rVV10 single point, 16 runs (63 atoms): from 28 s (9 k-points) to 2.0 min (32 k-points) on 16 vCPUs (AMD EPYC), summing to 22 min.", "r²SCAN+rVV10 single point (8 atoms, 72 k-points): 9 s on 4 vCPUs (AMD EPYC).", "Together these used 11 vCPU-hours.", "Its runs, timed or not, include those on the perfect crystal, but not any shared ones behind its element's energy."]}}